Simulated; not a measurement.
{"formula": "K3AuGe4", "space_group": "Pmmn", "property": "electric field gradients and quadrupole couplings", "method": {"name": "r²SCAN", "program": "dft", "known_error": "These runs use's own PAW data, which differ from the ground state's."}, "notes": ["The gradients are for atoms at rest. Vzz is the tensor's principal value of largest size. A coupling is the size of eQVzz/h, for the isotope's tabulated quadrupole moment Q (Stone, IAEA, INDC(NDS)-0833, 2021). A site's number counts its element's sites in the structure's order.", "Spin–orbit coupling is left out, which can move the gradients at and beside Au. In our tests it moved some heavy elements' by next to nothing, and Bi's in Bi₂Se₃ by over half.", "The remaining notes are on the crystal's structure and ground state.", "In an intermetallic compound, boride, carbide or silicide of a transition metal, the gap in r²SCAN can be too wide as well as too narrow."], "values": {"sites": {"K1": {"Vzz_1e21_V_per_m2": 2.98, "asymmetry": 0.79, "isotope": "39K", "quadrupole_coupling_size_MHz": 4.34, "highest_NQR_line_MHz": 2.39}, "K2": {"Vzz_1e21_V_per_m2": -1.85, "asymmetry": 0.54, "isotope": "39K", "quadrupole_coupling_size_MHz": 2.69, "highest_NQR_line_MHz": 1.41}, "Au": {"Vzz_1e21_V_per_m2": -46.7, "asymmetry": 0.12, "Vzz_axis": "along c", "isotope": "197Au", "quadrupole_coupling_size_MHz": 618, "highest_NQR_line_MHz": 310}, "Ge1": {"Vzz_1e21_V_per_m2": 5.37, "asymmetry": 0.52, "isotope": "73Ge", "quadrupole_coupling_size_MHz": 25.4, "highest_NQR_line_MHz": 4.15}, "Ge2": {"Vzz_1e21_V_per_m2": 5.12, "asymmetry": 0.16, "isotope": "73Ge", "quadrupole_coupling_size_MHz": 24.2, "highest_NQR_line_MHz": 4.03}}}, "structure": {"origin_choice": 2, "cell": {"a": 6.688, "b": 11.918, "c": 6.104}, "sites": [["K", "2a", 0.25, 0.25, 0.0761], ["K", "4e", 0.25, 0.0139, 0.6678], ["Au", "2b", 0.25, 0.75, 0.812], ["Ge", "4e", 0.25, 0.6346, 0.1744], ["Ge", "4f", 0.5462, 0.25, 0.5557]], "relaxed_in": "r²SCAN", "starting_structure": "a measured one from the Crystallography Open Database"}, "ground_state": {"method": "r²SCAN", "program": "dft", "energy_above_hull_meV_per_atom": 0, "magnetic_order": "none"}, "notes_on_the_results": {"notes": ["By Löwdin's projections in the DFT code, Au's d orbitals hold 9.68 electrons, and dxy + dx²−y² − (dxz + dyz)/2 − dz² is +0.14, with z along the axis of Vzz. These counts move charge from anions to cations, so they compare only between sites with like neighbours, and to about 0.03 electron. A positive imbalance makes Vzz more positive, but uneven p orbitals, which aren't counted, often outweigh it.", "The gradient at Au is less sure than the known error says. Those of linear gold(I) were 11 to 38% too small, and those of square-planar gold(III) up to 1.9 mm/s off, most of all where the measured one is near zero."]}, "run_times": {"this_property": ["r²SCAN single point with electric field gradients (16 atoms, 72 k-points): 21 s on 4 vCPUs (Intel Xeon).", "r²SCAN single point (16 atoms, 72 k-points): 50 s on 4 vCPUs (AMD EPYC).", "Together these used 4.7 vCPU-minutes."]}}